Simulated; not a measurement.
{"fragment": "COH", "formula": "CHO", "face": "C54-TiSi₂(111)", "about": "Part of a network of reactions for the thermal atomic layer deposition of TiSi2 on itself. The slab was cut from the crystal at rev-vdW-DF2's lattice (a = 4.805, b = 8.267, c = 8.541 Å), and is 6.9 Å thick, with its lowest 42% of atoms held and Si outermost. In rev-vdW-DF2 it had the lowest surface energy of 26 endings of 9 low-index faces that aren't polar, each in its smallest cell, at chemical potentials midway between those of the film's equilibria with its two neighbouring solids. In rev-vdW-DF2's tests of this slab with Cl, CO and an adatom, a finer k-mesh than the energies' moved an energy of adsorption by up to 0.01 eV (1.1%), a wider cell (where the site was the same) by 0.006 eV (0.5%), and more held layers by 0.04 eV (3.5%), where the percentages are of those energies' mean size. The film is taken to be this form of the crystal, though it may grow in another, or be amorphous.", "method": "Plane-wave PAW DFT. rev-vdW-DF2 made the structures and vibrations, from starts that learned potentials proposed, and r²SCAN+rVV10, optB88-vdW and RPBE are single points on those structures. optB88-vdW is close kin to rev-vdW-DF2, so their agreement shows little, and RPBE has no dispersion, so it binds large fragments too weakly. A star marks what is adsorbed. Each fragment is alone in its cell on a clean face, where a film that grows is crowded and rough. Energies are electronic, with no zero-point energy unless they say so. The slab is Ti24Si48, with its lowest 30 atoms held, in a cell of 1.36 nm² by 22.5 Å, with a dipole correction. Its k-mesh is 2×2 shifted for structures and 3×3 for energies, which are extrapolated from a Gaussian smearing of 0.2 eV. Each energy had a search for lower electronic states. rev-vdW-DF2's also tested for a magnet, and the other methods have spin only where it found one. Free molecules and solids were relaxed in rev-vdW-DF2 too, in cells and meshes of their own, and each method has one cutoff for them and the slab. Atoms count as bonded within 1.22 times the sum of their covalent radii plus 0.1 Å, and hollows of different stacking aren't told apart. Wavenumbers are with the slab held still, so by the reduced mass the stretch of a bond to one of its atoms is too low, by up to about half where that atom is much the lighter.", "search": "The learned potential PET-MAD relaxed 40 starts, which were made by docking it at random sites. It then tried 16 changes to the lowest. Another learned potential relaxed 96 more starts. DFT relaxed 5 of the proposed structures.", "known_errors": ["Against 9 binding energies of H, O and small molecules on Ru, Rh and Ir, derived from measurements, the mean absolute error was 0.33 eV (29% of the mean size) in rev-vdW-DF2, 0.49 (43%) in r²SCAN+rVV10, 0.33 (29%) in optB88-vdW and 0.29 (25%) in RPBE. In rev-vdW-DF2, all of them were too strong. RPBE's error is mostly that of NH₃ and two alkanes, which it binds too weakly or not at all. In rev-vdW-DF2, 7 differences between them of over 0.2 eV (0.61 on average) were 25% off, and 100% had the right sign. So rev-vdW-DF2 missed our pass mark (0.2 eV and 25%, with differences under 50% off and 85% right in sign). Trends between faces are barely tested. No measured case had a halogen, a precursor or a large ligand, or was on Mo or a compound.", "A random 75 early fragments were searched again, about three times as hard and from another seed. In rev-vdW-DF2 that found a state over 0.1 eV lower (3% of a mean formation energy) in 6 of them, by at most 0.8 eV. The larger ones among them had had about 50 to 65 starts on PET-MAD, where later ones have 112."], "formation_energy_eV": {"reaction": "CH4(g) + H2O(g) → COH* + 2.5 H2(g)", "rev-vdW-DF2": 2.24, "r²SCAN+rVV10": 2.52, "optB88-vdW": 2.25, "RPBE": 2.92, "range": "0.68 eV, 27% of their mean size (0.28 eV without RPBE)", "signs": "agree"}, "in_rev-vdW-DF2": {"bonded": "C to 2 Si and 2 Ti", "bonds_to_the_slab_Å": {"C1–Si(s)": [1.92, 1.99], "C1–Ti(s)": [2.17, 2.28]}, "own_bonds_Å": {"C1–O2": 1.42, "O2–H3": 0.98}, "bader_charge_e": -1.65, "bader_charges_e": {"C1": -1.17, "O2": -1.02, "H3": 0.54}, "work_function_eV": {"clean": 4.68, "with_it": 4.74}, "d_band_centre_of_the_bonded_atoms_when_clean_eV": 1.08, "largest_move_of_a_slab_atom_Å": 0.19, "wavenumbers_cm-1": "128 171 286 337 372 566 948 1209 3453", "poses_and_their_eV_above_it_on_the_structures_mesh": [["C to 2 Si and 2 Ti", 0.0], ["C to 2 Si and 2 Ti", 0.06], ["C to 2 Si and 1 Ti", 0.15], ["C to 2 Si and 1 Ti; O to 1 Ti", 0.25]], "structure_Å": "C1 0.00 0.00 0.19; O2 0.37 0.03 1.56; H3 1.35 0.01 1.61; Ti(s) 1.17 0.59 -1.68; Ti(s) -1.85 -0.15 -0.95; Si(s) 0.15 -1.69 -0.70; Si(s) -0.52 1.92 0.06"}, "run_times": ["a search for a fragment's poses with the learned potential PET-MAD (75 atoms): 150 s on 16 vCPUs (AMD EPYC).", "relaxations with a learned potential, and not DFT (75 atoms): 15 s on one shared H100.", "rev-vdW-DF2 relaxation of a slab, 6 runs (72 to 75 atoms): 25 to 178 s each on 16 vCPUs (AMD EPYC, Intel Xeon).", "rev-vdW-DF2 single point on a slab, with a search for lower electronic states, 3 runs (72 to 75 atoms): 15 to 249 s each on 16 vCPUs (AMD EPYC).", "r²SCAN+rVV10 single point on a slab, with a search for lower electronic states, 2 runs (72 to 75 atoms): 68 to 105 s each on 16 vCPUs (AMD EPYC).", "optB88-vdW single point on a slab, with a search for lower electronic states, 2 runs (72 to 75 atoms): 23 to 36 s each on 16 vCPUs (AMD EPYC).", "RPBE single point on a slab, with a search for lower electronic states, 2 runs (72 to 75 atoms): 30 to 31 s each on 16 vCPUs (AMD EPYC).", "rev-vdW-DF2 force constants of an adsorbate by finite differences in the DFT code (75 atoms): 440 s on 16 vCPUs (Intel Xeon)."]}